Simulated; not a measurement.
{"formula": "GaAlSb2", "space_group": "P-4m2", "property": "a dopant's or impurity's charge states, levels and formation energy", "of": {"defect": "As on Al's site"}, "series": ["Guests on Al's site in GaAlSb2 (P-4m2)", "As on Al's site in different crystals"], "results": {"r²SCAN+rVV10": {"method": {"name": "r²SCAN+rVV10 supercell at one k-point, searched from several starting structures in PBEsol, corrected for its size, and set against HSE06's band edges, with the energies of the states that are stable or nearly so from a larger supercell of 96 atoms at four k-points", "program": "VASP 6.6.1 for the supercells and the alignment of the band edges, and our DFT code for the host's permittivities, gap in HSE06 and competing phases, with our own scripts for the search, the relaxations and the size correction", "known_error": "As it's run here, against 16 measured levels of s and p elements on a site (12 in Si or Ge), this method was 0.09 eV off on average, or 7% of the gap (34% at worst), where guessing mid-gap is 31% off. That passed our mark. It gave no value for 2 more. The tests of the method as it's run here weren't blind: the calculation, and our rules for which values count, were refined after results on those cases had been seen, though nothing was fitted to them. Formation energies were checked only for 8 interstitial 3d metals in Si, and were 0.43 eV (16%) from measured ones on average, and mostly too low.", "formation_energies": "They are VASP's, all raised by 0.03 eV, which is our DFT code's difference from it on single points at a charge of +1, each with its own elements. That is because VASP's PAW files here are lighter."}, "values": {"host_band_gap_in_HSE06_eV": 1.09, "stable_charges": [2, 1, 0], "transition_levels": [{"charges": "+2/+1", "above_valence_band_eV": 0.21, "below_conduction_band_eV": 0.88}, {"charges": "+1/0", "above_valence_band_eV": 0.62, "below_conduction_band_eV": 0.47}], "formation_energy_with_fermi_level_at_valence_band_top_eV": {"+2": 1.26, "+1": 1.47, "0": 2.1, "-1": 3.6, "-2": 5.02}, "formation_energy_with_fermi_level_in_mid_gap_eV": 2.02, "growth_for_these_energies": {"favours_the_defect": "most", "chemical_potentials_from_elements_at_0_K_eV": {"As": -0.74, "Al": -0.48}, "in_equilibrium_with": ["elemental Sb", "solid AlSb from the Materials Project", "solid AlAs from the Materials Project"]}, "unpaired_electrons": {"+2": 0, "+1": 1, "0": 0}, "capture_of_a_carrier": {"check_of_the_relaxation_energy": {"method": "r²SCAN+rVV10 in VASP, on its own structures, corrected for each cell's size", "in_the_first_supercell_at_one_k_point_eV": 0.08, "in_96_atoms_with_four_k_points_eV": 0.07}, "charge_before": 0, "captures": "hole", "zero_phonon_line_eV": 0.62, "relaxation_energy_eV": 0.08, "mean_phonon_energy_meV": null, "huang_rhys_factor": null, "classical_barrier_to_nonradiative_capture_eV": null, "emission_peak_if_radiative_eV": 0.55, "emission_width_at_300_K_eV": 0.15}}, "bader_charges": {"method": "Bader's partition of r²SCAN+rVV10's density in our DFT code, on VASP's structures and spins, in units of e. They are usually much smaller than formal charges.", "by_the_cell's_charge": {"+2": {"guest": -0.34, "atom_that_it_replaces": 1.84, "nearest_neighbours": [{"element": "Sb", "count": 4, "mean_charge": -0.41, "in_the_perfect_crystal": -1.12}]}, "+1": {"guest": -0.23, "atom_that_it_replaces": 1.84, "nearest_neighbours": [{"element": "Sb", "count": 4, "mean_charge": -0.53, "in_the_perfect_crystal": -1.12}]}, "0": {"guest": -0.14, "atom_that_it_replaces": 1.84, "nearest_neighbours": [{"element": "Sb", "count": 4, "mean_charge": -0.64, "in_the_perfect_crystal": -1.12}]}}}, "second_code": {"method": "Our DFT code repeated the stable states in r²SCAN+rVV10 as single points on VASP's structures and spins, with its own PAW files and its own energies of the elements. It then searched each for a lower electronic state, with the spin free and the atoms held. The structures, the band edges, any change in a larger supercell and any hydrogen-like estimate are taken from the first calculation, so those aren't checked.", "levels_above_valence_band": {"(+2/+1)": {"VASP_eV": 0.21, "dft_eV": 0.23, "difference_as_percent_of_the_gap": 1.2}, "(+1/0)": {"VASP_eV": 0.62, "dft_eV": 0.63, "difference_as_percent_of_the_gap": 1.0}}, "formation_energy_from_the_elements_in_mid_gap": {"VASP_eV": 1.73, "dft_eV": 1.76, "difference_as_percent": 1.7}, "search_by_charge": {"+2": "It found no state more than 0.05 eV lower.", "+1": "It found no state more than 0.05 eV lower.", "0": "It found no state more than 0.05 eV lower."}}, "g0w0": {"method": "Our DFT code ran G₀W₀ from r²SCAN, without spin–orbit coupling, on the host's own cell, with a k-mesh of 5×5×3, and on the defect's closed shells, with the supercell's 48 sites and one k-point. A closed shell's quasiparticle gives the level with the atoms held, and our own code corrects that for the cell's size, taking its charge as a point. VASP's energy of the relaxation that follows is added where an electron leaves, and subtracted where one arrives. A level that takes several electrons at once is the mean of its steps. These levels weren't converged in the cell's size or checked against measurements, and a d or f level can depend strongly on the functional from which G₀W₀ starts.", "host's_gap_eV": 1.2, "levels": {"(+2/+1)": {"r²SCAN+rVV10's_level_as_percent_of_HSE06's_gap": 19, "G₀W₀'s_level_above_its_valence_band_eV": 0.26, "as_percent_of_its_gap": 21, "steps": [{"from_charge": 2, "to_charge": 1, "G₀W₀'s_level_with_the_atoms_held_eV": 0.32, "r²SCAN+rVV10's_relaxation_energy_eV": 0.09, "change_in_a_larger_supercell_eV": 0.02}]}, "(+1/0)": {"r²SCAN+rVV10's_level_as_percent_of_HSE06's_gap": 57, "G₀W₀'s_level_above_its_valence_band_eV": 0.66, "as_percent_of_its_gap": 54, "steps": [{"from_charge": 0, "to_charge": 1, "G₀W₀'s_level_with_the_atoms_held_eV": 0.56, "r²SCAN+rVV10's_relaxation_energy_eV": 0.08, "change_in_a_larger_supercell_eV": 0.02}]}}}}, "HSE06": {"method": {"name": "HSE06 supercell at one k-point, with the atoms relaxed from where r²SCAN+rVV10 left them after a search in PBEsol, and corrected for its size, with r²SCAN+rVV10's changes of energy in a larger supercell of 96 atoms at four k-points", "program": "Our DFT code, after the semilocal runs in VASP 6.6.1, with our own scripts for the search, the relaxations and the size correction", "known_error": "As it's run here, against 18 measured levels of s and p elements on a site (13 in Si or Ge), this method was 0.08 eV off on average, or 9% of the gap (36% at worst), and mostly too high, where guessing mid-gap is 32% off. That passed our mark. The tests of the method as it's run here weren't blind: the calculation, and our rules for which values count, were refined after results on those cases had been seen, though nothing was fitted to them."}, "values": {"host_band_gap_eV": 1.09, "stable_charges": [2, 1, 0], "transition_levels": [{"charges": "+2/+1", "above_valence_band_eV": 0.23, "below_conduction_band_eV": 0.87}, {"charges": "+1/0", "above_valence_band_eV": 0.6, "below_conduction_band_eV": 0.49}], "capture_of_a_carrier": {"check_of_the_relaxation_energy": {"method": "r²SCAN+rVV10 in VASP, on its own structures, corrected for each cell's size", "in_the_first_supercell_at_one_k_point_eV": 0.08, "in_96_atoms_with_four_k_points_eV": 0.07}, "charge_before": 0, "captures": "hole", "zero_phonon_line_eV": 0.6, "relaxation_energy_eV": 0.09, "mean_phonon_energy_meV": null, "huang_rhys_factor": null, "classical_barrier_to_nonradiative_capture_eV": null, "emission_peak_if_radiative_eV": 0.52, "emission_width_at_300_K_eV": 0.16}}}, "DD-RSH-CAM": {"method": {"name": "DD-RSH-CAM supercell at one k-point, with the atoms relaxed from where r²SCAN+rVV10 left them after a search in PBEsol, and corrected for its size, with r²SCAN+rVV10's changes of energy in a larger supercell of 96 atoms at four k-points", "program": "Our DFT code, after the semilocal runs in VASP 6.6.1, with our own scripts for the search, the relaxations and the size correction", "known_error": "As it's run here, against 16 measured levels of s and p elements on a site (13 in Si or Ge), this method was 0.10 eV off on average, or 10% of the gap (42% at worst), and mostly too high, where guessing mid-gap is 31% off. That passed our mark. It gave no value for 2 more. The tests of the method as it's run here weren't blind: the calculation, and our rules for which values count, were refined after results on those cases had been seen, though nothing was fitted to them."}, "values": {"host_band_gap_eV": 1.16, "stable_charges": [2, 1, 0], "transition_levels": [{"charges": "+2/+1", "above_valence_band_eV": 0.23, "below_conduction_band_eV": 0.93}, {"charges": "+1/0", "above_valence_band_eV": 0.6, "below_conduction_band_eV": 0.56}], "capture_of_a_carrier": {"check_of_the_relaxation_energy": {"method": "r²SCAN+rVV10 in VASP, on its own structures, corrected for each cell's size", "in_the_first_supercell_at_one_k_point_eV": 0.08, "in_96_atoms_with_four_k_points_eV": 0.07}, "charge_before": 0, "captures": "hole", "zero_phonon_line_eV": 0.6, "relaxation_energy_eV": 0.09, "mean_phonon_energy_meV": null, "huang_rhys_factor": null, "classical_barrier_to_nonradiative_capture_eV": null, "emission_peak_if_radiative_eV": 0.52, "emission_width_at_300_K_eV": 0.16}}}}, "agreement": "The functionals r²SCAN+rVV10, HSE06 and DD-RSH-CAM agree that this defect can turn positive (a donor level), and that it is stable at a charge of +2, +1 and 0. A level counts here however deep it is, and needn't dope the crystal. Of the levels that can be compared, (+1/0) differs most: r²SCAN+rVV10, HSE06 and DD-RSH-CAM put it 57%, 55% and 52% of the way up their gaps, and differ by 5% of the gap. These results aren't independent: the hybrids start from r²SCAN+rVV10's structures and spins, or from each other's, and try no other charge, and r²SCAN+rVV10 takes HSE06's band edges.", "formation_energy_from_the_elements_in_mid_gap": {"about": "The guest comes from its element at 0 K, and any atom that it replaces returns to its own, so no compound limits their chemical potentials. The Fermi level is in the middle of HSE06's gap, and each method has its own lowest charge there. The elements have r²SCAN's structures and magnetic orders in each method, but for weak moments and moves worth under 0.05 eV, and any change that r²SCAN found in a larger supercell is added in each. Unless it's noted otherwise, the r²SCAN and rev-vdW-DF2 values are VASP's, shifted by our DFT code's difference from it on single points in r²SCAN. The HSE06 value comes from the same code and supercells as its levels, with no dispersion forces. The rev-vdW-DF2 value comes from single points in VASP on r²SCAN's structures and spins, at each charge within 0.5 eV of the lowest in r²SCAN. HSE06's and rev-vdW-DF2's formation energies haven't been checked against measurements. The charge in mid-gap is +1 in r²SCAN+rVV10, +1 in HSE06, 0 in rev-vdW-DF2.", "r²SCAN+rVV10": {"program": "VASP, shifted towards our DFT code", "charge": 1, "energy_eV": 1.76}, "HSE06": {"program": "our DFT code", "charge": 1, "energy_eV": 1.93, "by_charge_with_fermi_level_at_valence_band_top_eV": {"+2": 1.16, "+1": 1.38, "0": 1.99}}, "rev-vdW-DF2": {"program": "VASP, shifted towards our DFT code", "charge": 0, "energy_eV": 1.62}, "agreement": {"on_the_sign": "they agree", "spread_eV": 0.31, "spread_as_percent_of_the_mean_size": 18}}, "explaining_quantities": {"about": "These are for the first supercell, and the charges that came out stable, except those whose energy is only an estimate. Each functional relaxes from the last one's structure, and stops once it's predicted to gain under 8 meV more (16 in r²SCAN, after its first step), so distances may be a few hundredths of an Å off its own minimum, or still the last one's. One k-point can split bonds that should be equal, by as much as 6% for a soft centre in a narrow gap, and so a splitting of that size doesn't show a real distortion. A guest's move off its site may be false too. Orbitals are Kohn–Sham ones at the supercell's one k-point, which misses the band edges, and count from that functional's own valence-band top with no correction for the cell's charge, so they aren't transition levels. The nearest atoms needn't all be bonded.", "host_band_edges_on_r²SCAN+rVV10's_structure_with_the_mean_potentials_aligned": {"r²SCAN+rVV10": {"valence_band_top_eV": 0.0, "conduction_band_bottom_eV": 0.73}, "HSE06": {"valence_band_top_eV": -0.23, "conduction_band_bottom_eV": 0.86}}, "host_static_permittivity_in_r²SCAN_principal_values": [13.6, 13.6, 13.6], "r²SCAN+rVV10": {"moments_and_shares": "within VASP's atomic spheres", "nearest_atoms_of_the_replaced_atom_Å": {"Sb": [2.66, 2.66, 2.66, 2.66]}, "by_charge": {"+2": {"no_atom_moved_in_this_functional": true, "nearest_atoms_Å": {"Sb": [2.69, 2.7, 2.71, 2.71]}, "guest_off_its_site_Å": 0.02, "largest_move_of_a_host_atom_Å": 0.08, "the_cell's_moment_μB": 0, "highest_filled_orbital": {"eV": -0.26, "percent_on_the_guest": 1}, "lowest_empty_orbital": {"eV": 0.33, "percent_on_the_guest": 18}}, "+1": {"no_atom_moved_in_this_functional": true, "nearest_atoms_Å": {"Sb": [2.74, 2.74, 2.74, 2.75]}, "guest_off_its_site_Å": 0.01, "largest_move_of_a_host_atom_Å": 0.09, "the_cell's_moment_μB": 1, "moment_on_the_guest_μB": 0.05, "highest_filled_orbital": {"eV": 0.23, "percent_on_the_guest": 17}, "lowest_empty_orbital": {"eV": 0.53, "percent_on_the_guest": 17}}, "0": {"no_atom_moved_in_this_functional": true, "nearest_atoms_Å": {"Sb": [2.76, 2.77, 2.77, 2.78]}, "guest_off_its_site_Å": 0.03, "largest_move_of_a_host_atom_Å": 0.14, "the_cell's_moment_μB": 0, "highest_filled_orbital": {"eV": 0.43, "percent_on_the_guest": 17}, "lowest_empty_orbital": {"eV": 1.42, "percent_on_the_guest": 5}}}}, "HSE06": {"moments_and_shares": "Hirshfeld's and Voronoi's, in our DFT code", "nearest_atoms_of_the_replaced_atom_Å": {"Sb": [2.65, 2.65, 2.66, 2.66]}, "by_charge": {"+2": {"no_atom_moved_in_this_functional": true, "nearest_atoms_Å": {"Sb": [2.69, 2.7, 2.7, 2.71]}, "guest_off_its_site_Å": 0.02, "largest_move_of_a_host_atom_Å": 0.08, "the_cell's_moment_μB": 0, "highest_filled_orbital": {"eV": -0.3, "percent_on_the_guest": 1}, "lowest_empty_orbital": {"eV": 0.69, "percent_on_the_guest": 11}}, "+1": {"no_atom_moved_in_this_functional": true, "nearest_atoms_Å": {"Sb": [2.73, 2.73, 2.74, 2.74]}, "guest_off_its_site_Å": 0.01, "largest_move_of_a_host_atom_Å": 0.09, "the_cell's_moment_μB": 1, "moment_on_the_guest_μB": 0.06, "highest_filled_orbital": {"eV": 0.34, "percent_on_the_guest": 11}, "lowest_empty_orbital": {"eV": 0.86, "percent_on_the_guest": 10}}, "0": {"no_atom_moved_in_this_functional": true, "nearest_atoms_Å": {"Sb": [2.76, 2.77, 2.77, 2.78]}, "guest_off_its_site_Å": 0.03, "largest_move_of_a_host_atom_Å": 0.14, "the_cell's_moment_μB": 0, "highest_filled_orbital": {"eV": 0.52, "percent_on_the_guest": 10}, "lowest_empty_orbital": {"eV": 1.79, "percent_on_the_guest": 6}}}}, "DD-RSH-CAM": {"moments_and_shares": "Hirshfeld's and Voronoi's, in our DFT code", "nearest_atoms_of_the_replaced_atom_Å": {"Sb": [2.65, 2.65, 2.65, 2.65]}, "by_charge": {"+2": {"no_atom_moved_in_this_functional": true, "nearest_atoms_Å": {"Sb": [2.68, 2.69, 2.7, 2.7]}, "guest_off_its_site_Å": 0.02, "largest_move_of_a_host_atom_Å": 0.08, "the_cell's_moment_μB": 0, "highest_filled_orbital": {"eV": -0.29, "percent_on_the_guest": 1}, "lowest_empty_orbital": {"eV": 0.71, "percent_on_the_guest": 11}}, "+1": {"no_atom_moved_in_this_functional": true, "nearest_atoms_Å": {"Sb": [2.73, 2.73, 2.73, 2.74]}, "guest_off_its_site_Å": 0.01, "largest_move_of_a_host_atom_Å": 0.09, "the_cell's_moment_μB": 1, "moment_on_the_guest_μB": 0.08, "highest_filled_orbital": {"eV": 0.33, "percent_on_the_guest": 10}, "lowest_empty_orbital": {"eV": 0.88, "percent_on_the_guest": 10}}, "0": {"no_atom_moved_in_this_functional": true, "nearest_atoms_Å": {"Sb": [2.75, 2.76, 2.76, 2.77]}, "guest_off_its_site_Å": 0.03, "largest_move_of_a_host_atom_Å": 0.14, "the_cell's_moment_μB": 0, "highest_filled_orbital": {"eV": 0.5, "percent_on_the_guest": 10}, "lowest_empty_orbital": {"eV": 1.79, "percent_on_the_guest": 6}}}}}, "structure": {"host": {"relaxed_in": "r²SCAN+rVV10", "relaxed_by": "our DFT code", "cell": {"a": 4.338, "c": 6.129}, "sites": [["Ga", "1a", 0, 0, 0], ["Al", "1c", 0.5, 0.5, 0.5], ["Sb", "2g", 0, 0.5, 0.2487]], "starting_structure": "an ordered model of a disordered alloy, made by putting other elements into a structure from the Materials Project or the Crystallography Open Database and relaxing it with the learned potential PET-OMat"}, "defect_in_r²SCAN+rVV10": {"supercell_vectors_Å": [[-4.338, -8.677, -6.129], [4.338, -8.677, 6.129], [-8.677, 4.338, 6.129]], "the_16_nearest_atoms_from_the_guest_by_charge_Å": {"+2": [["Sb", -0.01, 2.19, 1.57], ["Sb", -0.01, -2.19, 1.58], ["Sb", -2.21, 0.01, -1.56], ["Sb", 2.21, 0.01, -1.57], ["Ga", 2.12, -2.21, -3.06], ["Ga", -2.14, -2.2, -3.07], ["Ga", 2.22, 2.11, 3.08], ["Ga", 2.22, -2.12, 3.08], ["Ga", 2.14, 2.23, -3.06], ["Ga", -2.14, 2.23, -3.07], ["Al", 4.35, -0.01, 0.05], ["Al", -0.02, -4.35, -0.04], ["Al", -4.36, 0.01, 0.08], ["Ga", -2.22, 2.14, 3.09], ["Ga", -2.23, -2.12, 3.09], ["Al", 0.01, 4.37, -0.04]], "+1": [["Sb", -2.22, -0.01, -1.6], ["Sb", -0.02, -2.24, 1.57], ["Sb", -0.02, 2.24, 1.58], ["Sb", 2.22, -0.01, -1.62], ["Al", 4.33, -0.01, 0.03], ["Ga", 2.19, 2.15, 3.08], ["Ga", 2.19, -2.16, 3.07], ["Al", -4.35, 0.0, 0.02], ["Al", 0.0, 4.36, -0.03], ["Ga", 2.14, 2.19, -3.1], ["Ga", -2.16, 2.19, -3.09], ["Al", -0.02, -4.36, -0.04], ["Ga", -2.22, 2.16, 3.07], ["Ga", 2.14, -2.22, -3.09], ["Ga", -2.22, -2.16, 3.07], ["Ga", -2.16, -2.21, -3.1]], "0": [["Sb", -2.22, -0.02, -1.64], ["Sb", -0.03, -2.28, 1.57], ["Sb", 2.23, -0.01, -1.65], ["Sb", -0.03, 2.28, 1.59], ["Al", 4.31, 0.0, 0.01], ["Ga", 2.15, -2.19, 3.06], ["Al", -4.34, -0.01, -0.03], ["Al", -0.03, 4.34, -0.03], ["Al", -0.01, -4.35, -0.03], ["Ga", 2.16, 2.2, 3.08], ["Ga", -2.21, 2.19, 3.07], ["Ga", -2.21, -2.19, 3.07], ["Ga", 2.15, 2.18, -3.12], ["Ga", -2.19, 2.17, -3.1], ["Ga", 2.16, -2.21, -3.11], ["Ga", -2.19, -2.2, -3.12]]}}}, "notes": {"on all the methods": ["Charges from +2 to −2 were calculated, in a supercell of 48 atoms whose images lie 11.5 Å apart. There, at one mean-value k-point, away from Γ, VASP relaxed 53 defect structures with PBEsol, and then, with r²SCAN+rVV10, the best at each charge that the defect held. A relaxation stops, often at its first step in the second functional, once it is predicted to gain under 4 meV more in the first or 8 meV in the second (16 after its first step), and that gain is counted. One that runs out of steps may have up to 50 meV left. The size correction (after Kumagai and Oba) uses a static permittivity of 13.6. Of the structures in PBEsol, 24 began from random distortions, at charges of +2, +1, 0 and −1. Where PBEsol left other forms near the best there, the lowest few were relaxed in r²SCAN+rVV10 too. Last, seven in PBEsol began from the best structure of a nearby charge, which led to a lower state at a charge of −1. That stage, with its finds carried to nearby charges, lowered the first supercell's own state by 0.08 eV at −1.", "That near the valence-band top, and at so high a charge, (+2/+1) may not lie in the gap at all, given the error of the correction for the cell's size.", "Only the nearest neighbours are listed, so longer bonds may be left out.", "Every value leaves out spin–orbit coupling, which in r²SCAN+rVV10 narrows the host's gap by 0.21 eV (28%).", "The host was relaxed with its symmetry kept. On a coarser k-mesh that both codes took, VASP's gap with the supercell's PAW files differs from our DFT code's in HSE06 by +0.032 eV (+2.9%), and in DD-RSH-CAM by +0.132 eV (+11.2%). The conduction-band bottom is set by our DFT code's gap, so depths below it from VASP's cells would change by as much against VASP's own.", "DD-RSH-CAM's share of exact exchange comes from the electronic permittivity in r²SCAN, and wasn't made self-consistent. Fitted to the screening in the random-phase approximation on r²SCAN's bands, its inverse range is 1.15 Å⁻¹.", "The search can still miss a lower structure. In 91 settled defects of a random sample, twelve further random starting structures at each charge that they held lowered the least energy at some Fermi level by over 0.1 eV in 11, in r²SCAN's first supercell. The median of those falls was 0.4 eV (17% of the gap), and the largest 1.9 eV. Counting unstable charges too, 27 of 424 states fell by over 0.1 eV. This record's values include no such further random structures.", "At a charge of −1, the search's last stage replaced its earlier state, for a gain of under 0.5 eV. That earlier state could still be the lower in a larger supercell or a hybrid.", "To scale any error here, 0.1 eV is 9.1% of this crystal's gap in HSE06. The tests and other runs of ours that the methods' notes cite mostly used earlier builds of the programs."], "on r²SCAN+rVV10": ["Aligned by the mean electrostatic potential, HSE06's valence-band top lies 0.23 eV below r²SCAN+rVV10's, and its conduction-band bottom 0.13 eV above r²SCAN+rVV10's, whose gap is 0.73 eV with the supercell's settings. Unless it is said below, a deep level stays put while those edges move, so its depth changes by that edge's shift.", "With r²SCAN+rVV10, VASP also relaxed the states that are stable or nearly so in a larger supercell, of 96 atoms whose images lie 15.0 Å apart, and corrected them likewise. That changed their energies by −0.01 eV at +2, +0.01 eV at +1 and +0.03 eV at 0. In that cell they and the perfect crystal were last relaxed with four k-points in place of one, which by itself changed their energies by up to 0.05 eV. The results include those changes, while the structures and the relaxation that follows a capture are the first cell's. Any other charge takes the change of the nearest one that was repeated. Counting from the valence-band top, the first cell alone gave (+2/+1) at 0.19 eV; (+1/0) at 0.60 eV.", "No negative state was found to be stable in the gap (though the crossing (0/−1) lies only 0.41 eV inside the conduction band).", "At a charge of +2, it has 4 Sb at 2.70 Å, where Al had 4 Sb at 2.66 Å. At a charge of +1, with one unpaired electron and 77% of the atoms' spin on four Sb and one As, it has 4 Sb at 2.74 Å, where Al had 4 Sb at 2.66 Å. At a charge of 0, it has 4 Sb at 2.77 Å, where Al had 4 Sb at 2.66 Å.", "At a charge of −2 it or the atoms near it can rearrange, but the best such structure that was found misses being stable by 0.74 eV where it comes nearest: it has 1 Al at 2.62 Å and 3 Sb at 2.81 Å, where Al had 4 Sb at 2.66 Å (of which 1 Sb is now 3.51 Å away), and lies 1.3 Å off the site, and one Sb atom has moved 0.9 Å away from the defect's site.", "These energies put the crystal 4 meV per atom above its competing phases of other formulas, which is within the functional's error, so it is taken as level with them, which narrows the chemical potentials' range or fixes them.", "At a charge of 0 the defect can capture a hole from the valence-band top, which frees 0.62 eV. The atoms then move, by 1.8 amu^½ Å in mass-weighted distance, and give 0.08 eV to phonons, so the emission peaks at 0.55 eV. They relax too little within the cell for the phonons' energy to be told from noise, but by a classical estimate the band is 0.15 eV wide at half its height at 300 K. As it came, that energy is 25 meV, for a Huang–Rhys factor of 3.1, which is only for information. The two states' parabolas cross 0.98 eV up, which is the classical barrier to capture without light. Any error in HSE06's gap passes into these energies. With so little relaxation the barrier can't be told from noise either. In our tests of an earlier version of this method in GaN, emission peaks were 0.15 to 0.9 eV too low, or 4 to 26% of its gap.", "The level (+2/+1) lies inside r²SCAN's own valence band, and would leave the gap if it moved with that edge to HSE06's.", "The chemical potentials rest on energies at 0 K in r²SCAN+rVV10, by our DFT code, of the elements, the host and any competing phases, each relaxed within its symmetry and searched for lower magnetic states in small cells. Those phases were picked from lists of known and predicted crystals by earlier calculations and learned potentials' estimates, so one may have been missed. Unmeasured cells that seem to be only the host with a little of the guest weren't counted."], "on HSE06": ["Our DFT code then relaxed the perfect cell and five of the defect's structures in HSE06, on the same lattice but without dispersion forces. The perfect cell's atoms moved by up to 0.01 Å, which gained 0.00 eV, and the defect's structures were given the same moves beforehand. The valence-band top and the gap of 1.09 eV are HSE06's by our DFT code for the crystal's own cell, whose atoms were relaxed likewise, but on a k-mesh and with its symmetry kept. That hardly changed the gap.", "At each structure's end our DFT code searched for a lower electronic state, with the net spin free. The atoms were held in that search, so it can miss a state that is lower only once they have moved. For the states that count it found none more than 0.03 eV lower.", "With r²SCAN+rVV10, VASP also relaxed the states that are stable or nearly so in a larger supercell, of 96 atoms whose images lie 15.0 Å apart, and corrected them likewise. That changed their energies by −0.01 eV at +2, +0.01 eV at +1 and +0.03 eV at 0. In that cell they and the perfect crystal were last relaxed with four k-points in place of one, which by itself changed their energies by up to 0.05 eV. HSE06 wasn't run in that cell, and its energies at those charges are given the same changes. Any other charge takes the change of the nearest one that was repeated.", "As the Fermi level rises through the gap, the defect's charge goes from +2 to +1, then 0. (+2/+1) lies 0.23 eV above the valence-band top and 0.87 eV below the conduction-band bottom. (+1/0) lies 0.60 eV above the valence-band top and 0.49 eV below the conduction-band bottom. No negative state was found to be stable in the gap (though the crossing (0/−1) lies only 0.42 eV inside the conduction band).", "Counting from the valence-band top, the study from r²SCAN+rVV10's energies, in the same gap, has (+2/+1) at 0.21 eV; (+1/0) at 0.62 eV.", "At a charge of +2, it has 4 Sb at 2.70 Å, where Al had 4 Sb at 2.66 Å. At a charge of +1, with one unpaired electron and 58% of the atoms' spin on four Sb, it has 4 Sb at 2.74 Å, where Al had 4 Sb at 2.66 Å. At a charge of 0, it has 4 Sb at 2.77 Å, where Al had 4 Sb at 2.66 Å.", "At a charge of −2 it can rearrange, but the best such structure that was found misses being stable by 0.76 eV where it comes nearest: it has 1 Al at 2.63 Å and 3 Sb at 2.79 to 2.83 Å, where Al had 4 Sb at 2.66 Å (of which 1 Sb is now 3.50 Å away), and lies 1.2 Å off the site, and one Sb atom has moved 0.9 Å away from the defect's site.", "The defect's own relaxation in HSE06 gained 0.00 eV at +2, 0.00 eV at +1, 0.00 eV at 0, 0.01 eV at −1 and 0.01 eV at −2.", "At a charge of 0 the defect can capture a hole from the valence-band top, which frees 0.60 eV. The atoms then move, by 1.8 amu^½ Å in mass-weighted distance, and give 0.09 eV to phonons, so the emission peaks at 0.52 eV. They relax too little within the cell for the phonons' energy to be told from noise, but by a classical estimate the band is 0.16 eV wide at half its height at 300 K. As it came, that energy is 25 meV, for a Huang–Rhys factor of 3.4, which is only for information. The two states' parabolas cross 0.79 eV up, which is the classical barrier to capture without light. Any error in HSE06's gap passes into these energies. With so little relaxation the barrier can't be told from noise either. This hybrid's light, as it's calculated here, wasn't checked against measurement."], "on DD-RSH-CAM": ["Our DFT code then relaxed the perfect cell and five of the defect's structures in DD-RSH-CAM, on the same lattice but without dispersion forces. The perfect cell's atoms moved by up to 0.02 Å, which gained 0.02 eV, and the defect's structures were given the same moves beforehand. The valence-band top and the gap of 1.16 eV are DD-RSH-CAM's by our DFT code for the crystal's own cell, whose atoms were relaxed likewise, but on a k-mesh and with its symmetry kept. That narrowed the gap by 0.01 eV. DD-RSH-CAM's share of exact exchange falls from 100% at short range to 8% at long range, which is the inverse of the crystal's electronic permittivity, and is half way between at 0.4 Å.", "At each structure's end our DFT code searched for a lower electronic state, with the net spin free. The atoms were held in that search, so it can miss a state that is lower only once they have moved. For the states that count it found none more than 0.03 eV lower.", "With r²SCAN+rVV10, VASP also relaxed the states that are stable or nearly so in a larger supercell, of 96 atoms whose images lie 15.0 Å apart, and corrected them likewise. That changed their energies by −0.01 eV at +2, +0.01 eV at +1 and +0.03 eV at 0. In that cell they and the perfect crystal were last relaxed with four k-points in place of one, which by itself changed their energies by up to 0.05 eV. DD-RSH-CAM wasn't run in that cell, and its energies at those charges are given the same changes. Any other charge takes the change of the nearest one that was repeated.", "As the Fermi level rises through the gap, the defect's charge goes from +2 to +1, then 0. (+2/+1) lies 0.23 eV above the valence-band top and 0.93 eV below the conduction-band bottom. (+1/0) lies 0.60 eV above the valence-band top and 0.56 eV below the conduction-band bottom. No negative state was found to be stable in the gap (though the crossing (0/−1) lies only 0.31 eV inside the conduction band).", "Counting from the valence-band top, the study from r²SCAN+rVV10's energies, in HSE06's gap of 1.1 eV, has (+2/+1) at 0.21 eV; (+1/0) at 0.62 eV. That puts (+2/+1) 0.88 eV and (+1/0) 0.47 eV below HSE06's conduction-band bottom.", "At a charge of +2, it has 4 Sb at 2.69 Å, where Al had 4 Sb at 2.65 Å. At a charge of +1, with one unpaired electron and 63% of the atoms' spin on four Sb and one As, it has 4 Sb at 2.73 Å, where Al had 4 Sb at 2.65 Å. At a charge of 0, it has 4 Sb at 2.76 Å, where Al had 4 Sb at 2.65 Å.", "At a charge of −2 it can rearrange, but the best such structure that was found misses being stable by 0.57 eV where it comes nearest: it has 1 Al at 2.63 Å and 3 Sb at 2.79 to 2.83 Å, where Al had 4 Sb at 2.65 Å (of which 1 Sb is now 3.46 Å away), and lies 1.2 Å off the site, and one Sb atom has moved 0.9 Å away from the defect's site.", "The defect's own relaxation in DD-RSH-CAM gained 0.00 eV at +2, 0.00 eV at +1, 0.00 eV at 0, 0.01 eV at −1 and 0.01 eV at −2.", "At a charge of 0 the defect can capture a hole from the valence-band top, which frees 0.60 eV. The atoms then move, by 1.8 amu^½ Å in mass-weighted distance, and give 0.09 eV to phonons, so the emission peaks at 0.52 eV. They relax too little within the cell for the phonons' energy to be told from noise, but by a classical estimate the band is 0.16 eV wide at half its height at 300 K. As it came, that energy is 25 meV, for a Huang–Rhys factor of 3.6, which is only for information. The two states' parabolas cross 0.75 eV up, which is the classical barrier to capture without light. Any error in DD-RSH-CAM's gap passes into these energies. With so little relaxation the barrier can't be told from noise either. This hybrid's light, as it's calculated here, wasn't checked against measurement."]}, "run_times": ["HSE06 single point, with a search for lower states, in our DFT code, 2 runs (48 atoms): 128 to 178 s each on 8 vCPUs (AMD EPYC).", "HSE06 relaxation, with a search for lower states, in our DFT code, 6 runs (48 atoms): 73 to 837 s each on 8 vCPUs (AMD EPYC, Intel Xeon).", "HSE06 band edges of the host in our DFT code (4 atoms): 7 s on 16 vCPUs (AMD EPYC).", "HSE06 relaxation of the host's own cell in our DFT code (4 atoms): 20 s on 8 vCPUs (Intel Xeon).", "HSE06 band edges of the host in our DFT code (4 atoms): 28 s on 8 vCPUs (Intel Xeon).", "DD-RSH-CAM single point, with a search for lower states, in our DFT code, 2 runs (48 atoms): 149 to 301 s each on 8 vCPUs (AMD EPYC).", "DD-RSH-CAM relaxation, with a search for lower states, in our DFT code, 6 runs (48 atoms): 109 to 794 s each on 8 vCPUs (AMD EPYC, Intel Xeon).", "DD-RSH-CAM band edges of the host in our DFT code (4 atoms): 7 s on 16 vCPUs (AMD EPYC).", "DD-RSH-CAM relaxation of the host's own cell in our DFT code (4 atoms): 11 s on 8 vCPUs (AMD EPYC).", "DD-RSH-CAM band edges of the host in our DFT code (4 atoms): 43 s on 8 vCPUs (Intel Xeon).", "HSE06 single point of a reference in our DFT code, 2 runs (1 to 2 atoms): 11 to 28 s each on 8 vCPUs (AMD EPYC).", "r²SCAN+rVV10 single point, with a search for lower states, in our DFT code, 4 runs (48 atoms): 46 to 119 s each on 8 vCPUs (AMD EPYC, Intel Xeon).", "r²SCAN+rVV10 single point of a reference in our DFT code, 2 runs (1 to 2 atoms): 4 to 8 s each on 8 vCPUs (AMD EPYC, Intel Xeon).", "G₀W₀ of the host in our DFT code (4 atoms): 17 s on 16 vCPUs (AMD EPYC).", "G₀W₀ of a doped supercell in our DFT code, 2 runs (48 atoms): 66 s each on 16 vCPUs (AMD EPYC)."]}